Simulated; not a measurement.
{"formula": "PbS", "space_group": "Fm-3m", "property": "the gap and the moments in HISS, a hybrid with two range separations", "method": {"name": "a middle-range hybrid, starting from the crystal as relaxed in r²SCAN+rVV10", "program": "dft", "run_in": "HISS", "in_general": "HISS has exact exchange only at middle range (Lucero et al., 2012). Spin–orbit coupling and zero-point motion are left out. Allowing for those, in our tests it usually beat HSE06 in main-group semiconductors above 1.5 eV (tetrahedral ones mostly within 0.3), copper and silver halides, and wide-gap ionic crystals, though there it stays too narrow. Narrower gaps were too wide, and transition-metal oxides' by up to 3 eV. The DFT code gives the levels and the moments, and our own scripts find the band edges among them.", "caveats": ["Spin–orbit coupling, which is left out, may narrow or close this gap. In our tests on 186 insulators with lead, pooled over methods from PBE and r²SCAN to hybrids and G₀W₀, it took 0.3 eV off the gap in the median, and up to 1.4.", "The authors of HISS fitted its three parameters partly to the band gaps of a small set of solids, and this crystal may have been among them."]}, "notes": ["The DFT code calculated the crystal as relaxed in r²SCAN+rVV10, with no atom moved, in HISS, which has exact exchange only at middle range, on PBE: at most 36%, where two electrons are 0.8 Å apart, and none where they meet or are far apart."], "values": {"band_gap_by_HISS_in_eV": 0.97, "excess_of_the_least_direct_gap_over_the_band_gap_by_HISS_in_eV": 0}, "structure": {"cell": {"a": 5.941}, "sites": [["Pb", "4a", 0, 0, 0], ["S", "4b", 0.5, 0.5, 0.5]], "relaxed_in": "r²SCAN+rVV10", "starting_structure": "a measured one from the Crystallography Open Database"}, "notes_on_the_results": {"notes": ["Band gap (HISS): 0.97 eV, direct, at L. Spin–orbit coupling, which is left out, may narrow or close this gap. In our tests on 186 insulators with lead, pooled over methods from PBE and r²SCAN to hybrids and G₀W₀, it took 0.3 eV off the gap in the median, and up to 1.4. r²SCAN+rVV10's own gap is 0.59 eV, and direct."]}, "run_times": {"this_calculation": ["HISS single point with band energies (2 atoms, 7×7×7 k-mesh, bands at 1 k-point): 10 s on 16 vCPUs (Intel Xeon)."]}}